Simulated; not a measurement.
{"formula": "TlCdSeCl", "space_group": "P3m1", "property": "relaxed structure and formation energy", "method": {"name": "r²SCAN+rVV10", "program": "our DFT code"}, "notes": ["A learned potential took the relaxation's first steps, and DFT finished it. No distortion of lower symmetry was looked for, except any that an order of spins or orbitals brings, so the crystal may be unstable against one.", "The values with spin–orbit coupling rest on a further run, with no atom moved. All the others leave it out. In our tests on six compounds, our DFT code and VASP differed by 0.01 eV per atom on average in the coupling's effect on the formation energy.", "The hull is built from a list of measured and predicted phases of these elements, in the same method. Most of those were relaxed by a learned potential and then loosely by DFT, which in a few left the potential's cell as it was.", "Without spin–orbit coupling, which lowers free atoms of Tl, Pb, Bi and Po, the cohesive energy is too high.", "The formation energy is relative to hcp Tl, hcp Cd, trigonal Se and Cl₂ molecules.", "Our list of phases has no other structure of this formula, so none was compared.", "Without spin–orbit coupling, the gap in r²SCAN+rVV10 of a halide of Tl or Pb is typically about 10% too narrow.", "With spin–orbit coupling a gap in r²SCAN+rVV10 is usually too narrow, so it needn't be nearer the real one than the gap without."], "values": {"formation_energy_eV_per_atom": -0.897, "energy_above_hull_meV_per_atom": 74, "cohesive_energy_eV_per_atom": 2.82, "band_gap_eV": 1.9, "gap_is_direct": false, "least_direct_gap_eV": 1.99, "density_g_per_cm3": 5.9, "volume_Å3_per_atom": 30.34, "magnetic_order": "none", "formation_energy_with_spin_orbit_eV_per_atom": -0.854, "band_gap_with_spin_orbit_eV": 1.78, "least_direct_gap_with_spin_orbit_eV": 1.88, "dimensions_of_bonding": 3, "is_polar": true, "nearest_neighbours_Å": {"Cd–Cl": 2.54, "Cd–Se": 2.65, "Tl–Cl": 3.08}, "neighbours": {"Tl": "3 Cl at 3.08 Å and 3 Se at 3.39 Å [TlCl₃Se₃ octahedron, angles 79 to 96°]", "Cd": "1 Cl at 2.54 Å and 3 Se at 2.65 Å [CdClSe₃ tetrahedron]", "Se": "3 Cd at 2.65 Å and 3 Tl at 3.39 Å", "Cl": "1 Cd at 2.54 Å and 3 Tl at 3.08 Å"}, "lowest_mixture_of_other_formulas": [{"formula": "CdSe", "space_group": "P6_3mc", "share_of_atoms": 0.5, "formation_energy_eV_per_atom": -0.726, "structure_is_from": "the Materials Project"}, {"formula": "TlCl", "space_group": "Pm-3m", "share_of_atoms": 0.5, "formation_energy_eV_per_atom": -1.214, "structure_is_from": "the Materials Project"}], "energy_above_that_mixture_meV_per_atom": 74}, "structure": {"cell": {"a": 4.294, "c": 7.598}, "sites": [["Tl", "1a", 0, 0, 0], ["Cd", "1b", "1/3", "2/3", 0.4261], ["Se", "1c", "2/3", "1/3", 0.3041], ["Cl", "1b", "1/3", "2/3", 0.7601]], "relaxed_in": "r²SCAN+rVV10", "before_relaxation": {"source": "a calculated one from the Alexandria database", "space_group": "P3m1", "cell": {"a": 4.384, "c": 7.68}, "sites": [["Tl", "1a", 0, 0, 0], ["Cd", "1b", "1/3", "2/3", 0.4279], ["Se", "1c", "2/3", "1/3", 0.308], ["Cl", "1b", "1/3", "2/3", 0.7644]]}}, "notes_on_the_results": {"notes": ["Through its 3 Se and 3 Cl, Tl shares edges with 6 Tl and 3 Cd, and corners with 6 Cd. Through its 3 Se and 1 Cl, Cd shares edges with 3 Tl, and corners with 6 Tl and 6 Cd (Cd–Se–Cd 108°).", "No moments survive from a start with parallel spins.", "The band gap is indirect, from a point near k = (0.04, 0.04, 0.5) to A. At their nearest, the two edges' k-points lie 0.13 Å⁻¹ apart. The least direct gap lies at A. Here k is in the reciprocal axes of the conventional cell."], "on_the_method": {"known_error": "On compounds with a large volume per atom in our tests, it missed measured formation enthalpies by 0.06 eV per atom and volumes by 1.7% on average. Its competing phases and elements may have used any of our builds. Put on one zero, their energies agreed within 0.13 meV per atom in nine of ten, but about one magnetic run in fifty ended in another state."}}, "run_times": {"relaxation_and_ground_state": ["The learned potential PET-MAD, first guess at the structure, which DFT may not use (4 atoms): 14 s on 4 vCPUs (AMD EPYC).", "Our DFT code, r²SCAN+rVV10 single point, 2 runs (4 atoms): 5 s (75 k-points) and 10 s (81 k-points, spin-polarised) on 4 vCPUs (Intel Xeon).", "Our DFT code, r²SCAN+rVV10 relaxation, 2 runs (4 atoms): 10 s (81 k-points, 6 steps) and 14 s (375 k-points, 4 steps) on 4 vCPUs (Intel Xeon).", "Our DFT code, r²SCAN+rVV10 single point with band energies, 2 runs (4 atoms, 81 k-points): 6 s (bands at 18 k-points) and 9 s (bands at 70 k-points) on 4 vCPUs (Intel Xeon).", "Our DFT code, r²SCAN+rVV10+SOC single point with band energies (4 atoms, 75 k-points, bands at 9 k-points): 13 s on 4 vCPUs (Intel Xeon).", "Our DFT code, r²SCAN+rVV10+SOC single point with band energies (4 atoms, 75 k-points, with a search for the band edges over many further k-points): 4 s on 16 vCPUs (AMD EPYC).", "Together these used 6.5 vCPU-minutes."]}}